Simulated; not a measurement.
{"material": "amorphous SiO₂/largely crystalline HfO₂ with an oxide layer of 75% Ti and 25% V", "family": "dipole layers between amorphous silica and largely crystalline hafnia", "design": {"dopant": "V", "codopant": "Ti", "share": 75}, "added_cations_1e14_per_cm2": {"Ti": 5.44, "V": 1.81}, "method": "Learned potentials made this structure. NEP89 quenched the two films, and PET-MAD relaxed them, and then, with every mass set to 25 u, melted the middle of the stack at 5000 K, held it at 3200 K for 4.5 ps, cooled it to 1400 K in 9 ps and then to 100 K, and relaxed it. r²SCAN at 500 eV (PAW, Γ point, dipole correction) then relaxed it for up to 12 steps, towards 0.12 eV/Å. Atoms tagged 0 stayed where the potentials put them, and those tagged 2 moved as one body. The undoped stacks' and crystalline oxides' values were calculated beforehand in the DFT code, with the same PAW files. A threshold shift is the vacuum step of a blank, which is the same stack with a layer of HfO₂, less this stack's.", "check_against_measurements": "This method missed its check: for six elements, differences between mean shifts were 0.32 V off, where 0.25 was allowed and predicting no change gives 0.44. That supports a large change's direction, and not its size. The other quantities are unchecked. Measured with Ti alone, in other stacks: about +0.25 V for 1 nm of its oxide (Maeng et al., Applied Physics Letters 96, 082905, 2010). No measured shift was compared for V.", "limits": "There is no silicon channel, gate metal or fixed charge, and the layer was put at the interface by hand. The potentials have no explicit long-range electrostatics. PET-MAD's energies favour large dipoles more than r²SCAN's do, so it probably exaggerates differences between layers. The slab's free faces can set its gap. The melt's height is fixed by an assumed volume for each oxide, which the added thickness mostly repeats.", "note": "This is one small glass. Its step scatters from glass to glass by 0.6 to 1.2 V, depending on the layer, so only the mean of many is a prediction. A state's shares are as the DFT code divides it among the atoms, and another division would give other shares.", "zero_of_the_shifts": "The blank only adds HfO₂ to HfO₂, which should shift nothing, yet its vacuum step lies 0.26 ± 0.05 V from that of the stack with no layer, for an unknown cause. So the zero of these shifts is unsure by about that much, and those from the blank were mostly more negative than the measured ones. This layer's mean shift is negative from the blank and positive from the stack with no layer, so the calculation doesn't show which way it moves a threshold.", "threshold_shift_of_all_cells_V": {"mean": -0.18, "standard_error": 0.066, "cells": 126, "mean_from_the_stack_with_no_layer": 0.095}, "r2SCAN": {"vacuum_step_hafnia_less_silica_eV": -1.221, "slab_gap_eV": 2.064, "highest_filled_state_shares": {"O": 0.95, "Si": 0.0, "Hf": 0.04, "V": 0.0, "Ti": 0.0}, "lowest_empty_state_shares": {"O": 0.26, "Si": 0.01, "Hf": 0.02, "V": 0.68, "Ti": 0.03}, "threshold_shift_V": -0.363, "largest_force_left_eV_per_angstrom": 0.089, "dopants": {"Ti": {"effective_coordination_number": 4.49, "oxygen_bond_angstrom": 1.886, "share_of_its_oxygens_on_Si": 0.23, "share_of_its_oxygens_on_Hf": 0.69}, "V": {"effective_coordination_number": 4.24, "oxygen_bond_angstrom": 1.751, "share_of_its_oxygens_on_Si": 0.44, "share_of_its_oxygens_on_Hf": 0.22}}, "Si_O_Si_bridges": 42, "oxygens_on_one_Si": 12, "O_O_bonds": 0}, "structure_from_the_learned_potentials": {"cell_angstrom": [10.5, 10.5, 29.0], "elements": "O O Si O O O O Si O O O Si O O O Si O Si Si O O O O O O O Si O Si Si O O O Si O O Si O Si O Si O O O O Si O O Si O Si O O O O Si O O Si O O Si Si O O Si Si O Si Si O O O Hf O Hf O Hf Hf Hf Hf Hf O O O O O Hf O O O O O O O Hf O Hf O Hf O Hf O O Hf O Hf O Hf O O O Hf O O O O Hf O O O O O Hf O Hf Hf O O O Hf O Hf O O O O Hf O Hf O O O O O O V O O Ti Ti O O V O O Ti Ti O O Ti O Ti O O O O O O", "tags": "0111011001111001111101001101100101010000011001100000110001111011000011011112221212222212111212112221222111221211112221221212112112111111222221211111111111111111111111111", "positions_angstrom": [[8.967, 6.445, 8.177], [7.148, 1.758, 15.732], [0.554, 4.706, 11.355], [4.94, 7.001, 9.53], [9.405, 0.626, 8.063], [7.25, 9.535, 15.414], [9.652, 4.909, 10.456], [9.169, 3.607, 6.308], [5.308, 5.463, 5.349], [0.37, 4.01, 12.808], [7.513, 8.748, 12.783], [7.332, 8.932, 11.174], [2.559, 1.473, 10.406], [7.286, 8.563, 7.94], [1.901, 3.538, 7.59], [1.306, 0.874, 11.278], [8.23, 10.171, 10.493], [2.042, 4.375, 8.982], [9.521, 10.242, 9.44], [3.294, 9.307, 9.744], [4.008, 9.13, 7.429], [3.63, 4.727, 9.156], [6.119, 5.39, 7.782], [0.86, 5.498, 8.85], [4.705, 0.738, 11.838], [7.27, 4.33, 16.296], [3.455, 10.267, 8.425], [0.127, 1.637, 12.18], [4.194, 1.427, 10.398], [6.698, 5.622, 6.23], [3.082, 10.198, 5.268], [0.378, 0.14, 10.202], [2.336, 0.606, 7.601], [7.856, 8.369, 14.349], [7.866, 4.524, 5.883], [1.714, 9.875, 14.865], [9.377, 0.523, 6.436], [7.292, 7.122, 5.874], [1.704, 3.716, 5.987], [3.676, 7.601, 5.134], [1.979, 0.696, 6.006], [0.658, 3.483, 16.307], [5.753, 9.056, 10.832], [3.804, 6.419, 7.314], [4.608, 0.813, 8.948], [2.798, 6.512, 12.39], [3.825, 5.244, 12.52], [8.884, 2.026, 5.984], [8.414, 7.812, 8.851], [9.402, 3.874, 7.893], [4.685, 5.792, 8.505], [0.396, 0.261, 5.858], [1.534, 3.756, 10.413], [1.401, 6.082, 11.666], [2.661, 4.949, 5.424], [9.754, 5.168, 8.798], [0.123, 4.007, 5.626], [1.942, 7.361, 18.348], [5.233, 2.226, 12.324], [3.566, 7.673, 11.608], [7.857, 7.61, 10.359], [7.172, 8.71, 6.306], [3.988, 4.295, 13.817], [4.984, 2.819, 10.788], [8.358, 9.813, 5.938], [4.127, 9.036, 5.813], [3.829, 6.07, 5.731], [2.122, 2.226, 5.43], [4.402, 8.266, 10.392], [2.096, 3.292, 15.625], [5.762, 9.239, 5.64], [9.74, 8.732, 8.909], [0.336, 4.51, 20.183], [7.267, 3.361, 18.306], [0.1, 1.776, 19.865], [3.792, 9.434, 22.331], [0.29, 5.553, 23.811], [2.039, 1.598, 23.435], [3.61, 8.638, 18.591], [7.287, 4.19, 22.341], [5.616, 5.847, 19.729], [2.04, 6.85, 23.439], [9.03, 5.6, 21.86], [7.292, 7.998, 23.866], [9.028, 0.35, 21.848], [0.29, 7.996, 23.862], [7.324, 1.811, 19.879], [0.29, 4.187, 22.337], [9.079, 4.558, 18.314], [9.83, 1.108, 14.76], [7.251, 4.469, 20.111], [5.543, 8.32, 22.051], [5.431, 4.549, 14.559], [2.039, 5.599, 21.856], [5.532, 4.652, 18.106], [8.915, 0.648, 19.692], [7.287, 2.745, 23.864], [7.289, 9.436, 22.332], [9.036, 3.074, 22.048], [9.097, 5.927, 19.777], [9.039, 8.32, 22.048], [0.289, 9.435, 22.333], [7.284, 0.303, 23.806], [7.19, 9.666, 20.2], [8.621, 0.549, 16.302], [0.042, 9.666, 20.128], [9.035, 1.599, 23.434], [5.538, 3.073, 22.05], [3.775, 3.185, 18.386], [5.541, 5.602, 21.858], [3.981, 6.052, 16.416], [1.702, 2.11, 14.461], [0.317, 3.33, 18.36], [9.004, 1.966, 17.795], [3.791, 0.3, 23.804], [2.041, 3.07, 22.045], [0.29, 2.743, 23.857], [1.948, 0.776, 19.789], [5.537, 0.35, 21.846], [3.79, 7.995, 23.862], [5.585, 2.115, 18.16], [2.04, 8.32, 22.047], [8.215, 10.048, 18.059], [5.541, 6.849, 23.444], [8.849, 3.28, 14.042], [6.033, 5.988, 16.09], [5.538, 1.596, 23.434], [10.326, 9.601, 16.848], [3.855, 4.495, 20.176], [0.282, 0.302, 23.804], [5.557, 0.652, 19.639], [1.125, 7.468, 15.922], [2.116, 5.839, 19.75], [6.233, 7.211, 17.787], [3.876, 9.771, 20.22], [3.812, 1.734, 19.903], [7.286, 5.553, 23.822], [9.038, 6.85, 23.444], [3.786, 2.742, 23.864], [3.79, 4.187, 22.338], [2.037, 0.348, 21.852], [2.068, 4.557, 18.276], [3.79, 5.552, 23.813], [9.116, 7.632, 18.413], [6.585, 2.497, 13.069], [2.111, 0.064, 12.431], [0.416, 8.876, 15.434], [9.495, 8.607, 14.431], [4.008, 2.721, 13.315], [7.122, 3.237, 14.746], [7.381, 8.404, 18.696], [3.972, 7.02, 19.757], [2.621, 4.51, 14.664], [10.335, 2.462, 13.708], [7.453, 6.925, 14.923], [5.084, 7.863, 15.061], [3.158, 7.322, 15.56], [0.407, 8.392, 18.774], [3.515, 8.882, 16.579], [3.433, 2.866, 16.402], [5.212, 9.464, 15.885], [1.904, 9.758, 18.528], [2.769, 0.592, 14.023], [5.443, 9.729, 18.032], [4.402, 0.131, 14.774], [1.972, 2.082, 18.306], [2.599, 7.156, 13.846], [7.308, 7.044, 20.057], [0.337, 7.032, 20.088]]}, "structure_after_r2SCAN": {"cell_angstrom": [10.5, 10.5, 29.0], "elements": "O O Si O O O O Si O O O Si O O O Si O Si Si O O O O O O O Si O Si Si O O O Si O O Si O Si O Si O O O O Si O O Si O Si O O O O Si O O Si O O Si Si O O Si Si O Si Si O O O Hf O Hf O Hf Hf Hf Hf Hf O O O O O Hf O O O O O O O Hf O Hf O Hf O Hf O O Hf O Hf O Hf O O O Hf O O O O Hf O O O O O Hf O Hf Hf O O O Hf O Hf O O O O Hf O Hf O O O O O O V O O Ti Ti O O V O O Ti Ti O O Ti O Ti O O O O O O", "tags": "0111011001111001111101001101100101010000011001100000110001111011000011011112221212222212111212112221222111221211112221221212112112111111222221211111111111111111111111111", "positions_angstrom": [[8.967, 6.445, 8.177], [7.011, 1.907, 15.536], [0.532, 4.782, 11.319], [4.921, 7.012, 9.522], [9.405, 0.626, 8.063], [7.161, 9.669, 15.342], [9.623, 4.927, 10.438], [9.169, 3.607, 6.308], [5.308, 5.463, 5.349], [0.316, 4.126, 12.783], [7.391, 8.84, 12.732], [7.289, 8.982, 11.12], [2.544, 1.522, 10.356], [7.286, 8.563, 7.94], [1.901, 3.538, 7.59], [1.292, 0.942, 11.246], [8.215, 10.203, 10.462], [2.038, 4.376, 8.982], [9.518, 10.252, 9.436], [3.245, 9.312, 9.719], [4.008, 9.13, 7.429], [3.619, 4.738, 9.144], [6.119, 5.39, 7.782], [0.86, 5.498, 8.85], [4.743, 0.867, 11.795], [7.138, 4.493, 16.192], [3.455, 10.267, 8.425], [0.143, 1.742, 12.149], [4.176, 1.494, 10.352], [6.698, 5.622, 6.23], [3.082, 10.198, 5.268], [0.361, 0.167, 10.208], [2.336, 0.606, 7.601], [7.758, 8.497, 14.29], [7.866, 4.524, 5.883], [1.635, 10.048, 14.832], [9.377, 0.523, 6.436], [7.292, 7.122, 5.874], [1.704, 3.716, 5.987], [3.676, 7.601, 5.134], [1.979, 0.696, 6.006], [0.524, 3.662, 16.125], [5.727, 9.127, 10.729], [3.804, 6.419, 7.314], [4.608, 0.813, 8.948], [2.721, 6.63, 12.308], [3.738, 5.358, 12.405], [8.884, 2.026, 5.984], [8.414, 7.812, 8.851], [9.402, 3.874, 7.893], [4.685, 5.792, 8.505], [0.396, 0.261, 5.858], [1.525, 3.794, 10.43], [1.342, 6.186, 11.57], [2.661, 4.949, 5.424], [9.754, 5.168, 8.798], [0.123, 4.007, 5.626], [1.758, 7.672, 18.213], [5.196, 2.397, 12.221], [3.567, 7.768, 11.59], [7.837, 7.639, 10.356], [7.172, 8.71, 6.306], [3.905, 4.436, 13.712], [4.909, 2.929, 10.678], [8.358, 9.813, 5.938], [4.127, 9.036, 5.813], [3.829, 6.07, 5.731], [2.122, 2.226, 5.43], [4.387, 8.303, 10.347], [1.99, 3.474, 15.499], [5.762, 9.239, 5.64], [9.738, 8.735, 8.925], [0.157, 4.831, 20.026], [7.106, 3.638, 18.193], [-0.076, 2.095, 19.717], [3.602, 9.775, 22.186], [0.101, 5.894, 23.666], [1.849, 1.938, 23.289], [3.426, 8.939, 18.469], [7.098, 4.531, 22.196], [5.435, 6.157, 19.591], [1.851, 7.19, 23.294], [8.84, 5.941, 21.714], [7.102, 8.339, 23.721], [8.838, 0.69, 21.703], [0.1, 8.336, 23.716], [7.16, 2.12, 19.747], [0.1, 4.528, 22.191], [8.904, 4.843, 18.181], [9.779, 1.217, 14.679], [7.072, 4.794, 19.976], [5.353, 8.66, 21.905], [5.318, 4.75, 14.469], [1.849, 5.94, 21.71], [5.393, 4.945, 17.96], [8.749, 0.959, 19.558], [7.098, 3.086, 23.718], [7.1, 9.777, 22.186], [8.847, 3.414, 21.902], [8.914, 6.228, 19.632], [8.849, 8.66, 21.902], [0.099, 9.776, 22.187], [7.094, 0.644, 23.66], [7.007, 9.989, 20.064], [8.488, 0.758, 16.189], [-0.13, 9.987, 19.98], [8.846, 1.94, 23.288], [5.348, 3.414, 21.904], [3.609, 3.477, 18.268], [5.351, 5.943, 21.712], [3.814, 6.228, 16.311], [1.649, 2.25, 14.372], [0.145, 3.616, 18.206], [8.846, 2.228, 17.638], [3.602, 0.641, 23.659], [1.852, 3.411, 21.899], [0.1, 3.084, 23.711], [1.774, 1.078, 19.644], [5.347, 0.691, 21.7], [3.6, 8.335, 23.716], [5.42, 2.399, 18.033], [1.85, 8.661, 21.902], [8.066, 10.322, 17.948], [5.352, 7.19, 23.299], [8.8, 3.419, 14.0], [5.875, 6.155, 16.002], [5.348, 1.937, 23.289], [10.166, 9.758, 16.747], [3.676, 4.816, 20.021], [0.092, 0.643, 23.659], [5.383, 0.958, 19.508], [0.99, 7.646, 15.805], [1.922, 6.141, 19.594], [6.06, 7.484, 17.647], [3.688, 10.101, 20.077], [3.638, 2.052, 19.774], [7.097, 5.894, 23.676], [8.849, 7.191, 23.298], [3.597, 3.083, 23.718], [3.6, 4.527, 22.193], [1.847, 0.688, 21.706], [1.881, 4.861, 18.112], [3.6, 5.893, 23.668], [8.915, 7.895, 18.286], [6.551, 2.782, 12.908], [2.126, 0.133, 12.379], [0.298, 9.052, 15.326], [9.398, 8.737, 14.315], [3.972, 2.861, 13.229], [7.057, 3.424, 14.624], [7.192, 8.69, 18.572], [3.793, 7.328, 19.614], [2.52, 4.661, 14.519], [10.291, 2.592, 13.664], [7.343, 7.063, 14.873], [4.952, 8.023, 14.948], [3.038, 7.509, 15.44], [0.218, 8.705, 18.624], [3.406, 9.074, 16.46], [3.316, 3.078, 16.299], [5.111, 9.616, 15.799], [1.736, 10.071, 18.364], [2.706, 0.727, 13.969], [5.294, 9.989, 17.917], [4.348, 0.309, 14.695], [1.807, 2.385, 18.176], [2.453, 7.293, 13.742], [7.109, 7.368, 19.944], [0.148, 7.345, 19.944]]}, "run_times": ["melt and quench of 2 cells with the learned potential PET-MAD, 64 runs (169 atoms): 1,965 to 6,290 s each on 4 vCPUs (AMD EPYC, Intel Xeon).", "r²SCAN relaxation, 128 runs (169 atoms): 113 to 1,026 s each on 16 vCPUs (AMD EPYC, Intel Xeon).", "HSE06 single point, 4 runs (169 atoms): 698 to 1,092 s each on 16 vCPUs (AMD EPYC, Intel Xeon)."]}